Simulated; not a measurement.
{"series": "on hydroxylated bixbyite Y₂O₃(111), with 3.1 bridging OH per nm²: TiL₄ binds at O–H and loses L as HL", "what_changes": "the ligand L", "about": "These values are gathered from the members' own records, and the series may have further members that aren't given here. A pair of members is compared in the methods that have both. The methods disagree on it if two put it in opposite orders, each by more than any stated margin, and it's otherwise too close to tell if one is within that margin. Signs are counted likewise. A percentage is null where the mean size is within the margin. Agreement between methods doesn't show that they're right.", "quantities": [{"quantity": "the adsorption energy, in eV", "methods_and_checks": ["Plane-wave PAW DFT on slabs in the DFT code, with no zero-point terms. A learned potential proposed the structures, r²SCAN+rVV10 converged them, and any other method is a single point on those. This sort of step missed our check against measurements. Against 4 measured apparent activation energies, of silanes with silica's OH and of water with Al–CH₃, with zero-point terms added, r²SCAN+rVV10 was off by 0.27 eV on average (31% of their mean size), and too low in 2. On the same structures the error was 0.26 eV (30%) in HSE06-D3(BJ), 0.28 eV (33%) in rev-vdW-DF2, 0.48 eV (56%) in RPBE. Of 5 differences over 0.3 eV between those cases, r²SCAN+rVV10 had the right sign in 3, and was off by 0.45 eV (55%) on average. One reference was measured in supercritical CO₂, and one is our slope through two measured rates. No barrier of a metal precursor, or on a nitride, was checked. As a rough test of energies, one molecule's ligand exchanges in r²SCAN+rVV10 released this share of a whole cycle's measured heat, which includes the film's condensation: 72% for Al₂O₃. RPBE has no dispersion term, so can put a state that dispersion binds, as it does a large adsorbed molecule, far too high. The methods' agreement is therefore also counted without it."], "members": [{"member": "Cl", "note": "Its own record lists a doubt. A deeper minimum, in which a bond had already parted, isn't counted.", "r²SCAN+rVV10": -3.32, "HSE06-D3(BJ)": -3.69, "rev-vdW-DF2": -2.87, "RPBE": -1.55, "ωB97M-V": -3.45}, {"member": "NMe₂", "note": "Its own record lists a doubt. In its adsorbed state a bond of the surface's own has already changed.", "r²SCAN+rVV10": -2.27, "HSE06-D3(BJ)": -2.49, "rev-vdW-DF2": -1.75, "RPBE": 0.75, "ωB97M-V": -2.35}], "agreement": {"margin": 0.03, "all methods but RPBE": {"on_each_member's_sign": {"agree": 2, "disagree": 0}, "on_each_pair's_order": {"agree": 1, "disagree": 0}}, "all methods": {"on_each_member's_sign": {"agree": 1, "disagree": 1}, "on_each_pair's_order": {"agree": 1, "disagree": 0}}, "HSE06-D3(BJ) against r²SCAN+rVV10": {"on_each_member's_sign": {"agree": 2, "disagree": 0}, "on_each_pair's_order": {"agree": 1, "disagree": 0}, "mean_difference": -0.295, "mean_absolute_difference_as_percent_of_the_mean_size": 10.6, "mean_absolute_difference_in_changes_between_members_as_percent_of_their_mean_size": 14.3}, "rev-vdW-DF2 against r²SCAN+rVV10": {"on_each_member's_sign": {"agree": 2, "disagree": 0}, "on_each_pair's_order": {"agree": 1, "disagree": 0}, "mean_difference": 0.485, "mean_absolute_difference_as_percent_of_the_mean_size": 17.4, "mean_absolute_difference_in_changes_between_members_as_percent_of_their_mean_size": 6.7}, "ωB97M-V against r²SCAN+rVV10": {"on_each_member's_sign": {"agree": 2, "disagree": 0}, "on_each_pair's_order": {"agree": 1, "disagree": 0}, "mean_difference": -0.105, "mean_absolute_difference_as_percent_of_the_mean_size": 3.8, "mean_absolute_difference_in_changes_between_members_as_percent_of_their_mean_size": 4.8}, "RPBE against r²SCAN+rVV10": {"on_each_member's_sign": {"agree": 1, "disagree": 1}, "on_each_pair's_order": {"agree": 1, "disagree": 0}, "mean_difference": 2.4, "mean_absolute_difference_as_percent_of_the_mean_size": 85.7, "mean_absolute_difference_in_changes_between_members_as_percent_of_their_mean_size": 119.0}}}, {"quantity": "the reaction energy, in eV", "methods_and_checks": ["Plane-wave PAW DFT on slabs in the DFT code, with no zero-point terms. A learned potential proposed the structures, r²SCAN+rVV10 converged them, and any other method is a single point on those. This sort of step missed our check against measurements. Against 4 measured apparent activation energies, of silanes with silica's OH and of water with Al–CH₃, with zero-point terms added, r²SCAN+rVV10 was off by 0.27 eV on average (31% of their mean size), and too low in 2. On the same structures the error was 0.26 eV (30%) in HSE06-D3(BJ), 0.28 eV (33%) in rev-vdW-DF2, 0.48 eV (56%) in RPBE. Of 5 differences over 0.3 eV between those cases, r²SCAN+rVV10 had the right sign in 3, and was off by 0.45 eV (55%) on average. One reference was measured in supercritical CO₂, and one is our slope through two measured rates. No barrier of a metal precursor, or on a nitride, was checked. As a rough test of energies, one molecule's ligand exchanges in r²SCAN+rVV10 released this share of a whole cycle's measured heat, which includes the film's condensation: 72% for Al₂O₃. RPBE has no dispersion term, so can put a state that dispersion binds, as it does a large adsorbed molecule, far too high. The methods' agreement is therefore also counted without it."], "members": [{"member": "Cl", "note": "Its own record lists a doubt. A deeper minimum, in which a bond had already parted, isn't counted.", "r²SCAN+rVV10": -1.97, "HSE06-D3(BJ)": -2.42, "rev-vdW-DF2": -1.65, "RPBE": -0.77, "ωB97M-V": -2.14}, {"member": "NMe₂", "note": "Its own record lists a doubt.", "r²SCAN+rVV10": -1.79, "HSE06-D3(BJ)": -2.1, "rev-vdW-DF2": -1.47, "RPBE": -0.14, "ωB97M-V": -1.9}], "agreement": {"margin": 0.03, "all methods but RPBE": {"on_each_member's_sign": {"agree": 2, "disagree": 0}, "on_each_pair's_order": {"agree": 1, "disagree": 0}}, "all methods": {"on_each_member's_sign": {"agree": 2, "disagree": 0}, "on_each_pair's_order": {"agree": 1, "disagree": 0}}, "HSE06-D3(BJ) against r²SCAN+rVV10": {"on_each_member's_sign": {"agree": 2, "disagree": 0}, "on_each_pair's_order": {"agree": 1, "disagree": 0}, "mean_difference": -0.38, "mean_absolute_difference_as_percent_of_the_mean_size": 20.2, "mean_absolute_difference_in_changes_between_members_as_percent_of_their_mean_size": 77.8}, "rev-vdW-DF2 against r²SCAN+rVV10": {"on_each_member's_sign": {"agree": 2, "disagree": 0}, "on_each_pair's_order": {"agree": 1, "disagree": 0}, "mean_difference": 0.32, "mean_absolute_difference_as_percent_of_the_mean_size": 17.0, "mean_absolute_difference_in_changes_between_members_as_percent_of_their_mean_size": 0.0}, "ωB97M-V against r²SCAN+rVV10": {"on_each_member's_sign": {"agree": 2, "disagree": 0}, "on_each_pair's_order": {"agree": 1, "disagree": 0}, "mean_difference": -0.14, "mean_absolute_difference_as_percent_of_the_mean_size": 7.4, "mean_absolute_difference_in_changes_between_members_as_percent_of_their_mean_size": 33.3}, "RPBE against r²SCAN+rVV10": {"on_each_member's_sign": {"agree": 2, "disagree": 0}, "on_each_pair's_order": {"agree": 1, "disagree": 0}, "mean_difference": 1.42, "mean_absolute_difference_as_percent_of_the_mean_size": 75.8, "mean_absolute_difference_in_changes_between_members_as_percent_of_their_mean_size": 250.0}}}]}